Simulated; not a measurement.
{"material": "Cmcm Pd₃Te₂(010) on Fd-3m YNi₂(100)", "family": "joints between two conductors", "design": {"substrate": "YNi2", "film": "Pd3Te2", "fit": 1}, "method": "One abrupt interface between two stoichiometric slabs in vacuum, at 0 K, with the film strained to the substrate. Indices are on the axes of each space group's standard setting. Each crystal was relaxed beforehand in r²SCAN+rVV10 in VASP. The learned potential PET-MAD ranked its faces and endings, and with D3 chose the arrangement, and but for magnetic metals and some other magnets set the film's thinning and inner displacements and each slab's far face, which DFT holds as they are. r²SCAN+rVV10 in our DFT code (PAW, 480 eV, dipole correction) relaxed up to 6 Å on each side of the interface, and the same atoms of each slab alone, for up to three pairs of endings. The values are those of the pair with the highest work of separation less the cost of its two cuts, which is the potential's less what the bare slabs gain in DFT.", "check_against_measurements": {"summary": "The works were compared with published values for 30 pairs. The 6 pairs of solid elements, whose values rest on estimated surface energies, were 0.27 J/m² off (root mean square), but the 24 of a metal on a carbide, nitride or boride, mostly measured as liquid drops and then raised by 28% (the median by which the solid metals' calculated surface energies exceed their liquids' measured surface tensions), were 1.3 J/m² too high on average, and their differences hardly beat predicting none (1.15 against 1.26 J/m²). The work functions of 41 faces, nearly all of elements, were 0.31 eV off, and 0.11 eV too low on average. Works between other compounds, and the distance, are unchecked. About a fifth of the library was added after this comparison: most of its magnets, ordered alloys and semimetals, every crystal of over 24 atoms, and those with Pr, Nd or a noble gas.", "properties": {"work of separation": {"bar": "missed, with an error in a change of 1.18 J/m², against a bar of 0.45 and 1.44 for predicting no change", "least_change_taken_as_resolved": "1.45 J/m²"}, "contact potential": {"bar": "missed, with an error in a change of 0.41 eV, against a bar of 0.30 and 0.82 for predicting no change", "least_change_taken_as_resolved": "0.45 eV"}}}, "warnings": ["Nothing tests how far the two crystals would react in time, or whether this interface could be grown. Other faces, endings or oxygen contents can give very different values."], "caution": "Some of these results are doubtful; see the notes after them.", "substrate": {"formula": "YNi2", "space_group": "Fd-3m", "lattice_lengths_A": [7.101, 7.101, 7.101], "face": "(100)", "cells_in_the_ending": 1, "outer_planes_before_relaxing": "Y, Ni₂ at 0.9 Å, Y at 1.8 Å, Ni₂ at 2.7 Å", "on_the_relaxed_bare_face": "each element's outermost atom lies at a depth of 0.0 Å for Y and 1.9 Å for Ni", "bare_work_function_eV": 2.86}, "film": {"formula": "Pd3Te2", "space_group": "Cmcm", "lattice_lengths_A": [3.875, 12.691, 7.969], "face": "(010)", "cells_in_the_ending": 1, "outer_planes_before_relaxing": "Pd₂, Te₂ at 1.1 Å, Pd₂ at 2.2 Å", "on_the_relaxed_bare_face": "each element's outermost atom lies at a depth of 0.0 Å for Te and 0.6 Å for Pd", "note": "The lattice lengths are the unstrained crystal's, and the bare levels the strained film's.", "bare_work_function_eV": 4.72}, "fit": "4 cells of Pd₃Te₂(010) on 5 of YNi₂(100), with [20-1] along [01-3], in 126.1 Å² and 185 atoms; the film is strained by +2.4% and −0.4% in the plane and −1.2% along its normal", "values": {"work_of_separation_J_per_m2": 2.94, "shortest_distance_across_A": 2.43, "contact_potential_eV": 1.85}, "standard_errors": {}, "definitions": {"work_of_separation_J_per_m2": "The energy to part the interface into two relaxed slabs, with the film still strained.", "shortest_distance_across_A": "The shortest distance between an atom of the substrate and one of the film.", "contact_potential_eV": "The film's work function less the substrate's, on the bare faces that join."}, "search": ["the learned potential PET-MAD, with D3's dispersion, relaxed 96 placings of 6 pairs of endings, and has a work of separation of 3.06 J/m² for this one", "YNi₂ ends, before relaxing and in one cell of its face, in Y, Ni₂ at 0.9 Å, Y at 1.8 Å, Ni₂ at 2.7 Å", "Pd₃Te₂ ends, before relaxing and in one cell of its face, in Pd₂, Te₂ at 1.1 Å, Pd₂ at 2.2 Å"], "other_endings": ["in the same DFT with Pd₃Te₂ ending in Pd, Te₂ at 0.4 Å, Pd at 0.8 Å, Pd₂ at 2.5 Å, which ranks 0.12 J/m² behind: contact potential +1.99 eV and work of separation 2.77 J/m², with a bare work function of 4.85 eV for Pd₃Te₂ and Te–Ni nearest across (its joined cell's furthest atom, of Pd, moved 2.84 Å; less sure, for a rearranged joined cell, a rearranged bare slab, the start of a reaction or of mixing and a slab that may have changed form)", "in the same DFT with YNi₂ ending in Ni₂, Y at 0.9 Å, Ni₂ at 1.8 Å, Y at 2.7 Å, which ranks 0.61 J/m² behind: contact potential +0.73 eV and work of separation 2.41 J/m², with a bare work function of 3.98 eV for YNi₂ and Pd–Ni nearest across (its joined cell's furthest atom, of Pd, moved 1.91 Å; less sure, for a rearranged joined cell and a rearranged bare slab)"], "bonding": "shortest distance across 2.43 Å (Pd–Ni, the film's atom first); contacts within 1.17 times their covalent radii and 0.7 Å of both atoms' shortest: Pd–Ni 11.1 per nm² at 2.43–2.95 Å, Te–Ni 2.4 per nm² at 2.52–2.58 Å, Pd–Y 21.4 per nm² at 2.80–3.27 Å, Te–Y 13.5 per nm² at 2.99–3.29 Å", "structure": {"cell_A": [[5.021, 10.042, 0.0], [-10.042, 5.021, 0.0], [0.0, 0.0, 38.4]], "symbols": "Ni Ni Y Ni Ni Y Ni Ni Y Ni Ni Y Ni Ni Y Ni Ni Y Ni Ni Y Ni Ni Y Ni Ni Y Ni Ni Y Ni Ni Y Ni Ni Y Ni Ni Y Ni Ni Y Ni Ni Y Ni Ni Y Ni Ni Y Ni Ni Y Ni Ni Y Ni Ni Y Ni Ni Y Ni Ni Y Ni Ni Y Ni Ni Y Ni Ni Y Ni Ni Y Ni Ni Y Ni Ni Y Ni Ni Y Ni Ni Y Ni Ni Y Ni Ni Y Ni Ni Y Ni Ni Y Ni Ni Y Pd Te Te Pd Pd Pd Te Te Pd Pd Pd Te Te Pd Pd Pd Te Te Pd Pd Pd Te Te Pd Pd Pd Te Te Pd Pd Pd Te Te Pd Pd Pd Te Te Pd Pd Pd Te Te Pd Pd Pd Te Te Pd Pd Pd Te Te Pd Pd Pd Te Te Pd Pd Pd Te Te Pd Pd Pd Te Te Pd Pd Pd Te Te Pd Pd Pd Te Te Pd Pd", "substrate_atoms": 105, "positions_from_the_learned_potential_A": [[-2.51, 6.26, 7.35], [-2.51, 8.81, 7.35], [-5.02, 5.02, 7.67], [-3.79, 7.53, 8.93], [-1.23, 7.53, 8.93], [-2.51, 5.02, 9.72], [-5.02, 8.8, 10.62], [-5.02, 6.26, 10.62], [-2.51, 7.53, 11.5], [-1.26, 5.02, 12.39], [-3.77, 5.02, 12.39], [-5.01, 7.53, 13.27], [-2.47, 6.26, 14.17], [-2.49, 8.81, 14.14], [-5.04, 5.04, 15.05], [-3.69, 7.53, 15.82], [-1.29, 7.58, 15.94], [-2.58, 4.52, 17.18], [-4.87, 8.74, 17.45], [-4.82, 6.3, 17.49], [-2.31, 7.53, 18.79], [-2.51, 11.28, 7.35], [-7.53, 3.79, 7.35], [-5.02, 10.04, 7.67], [-3.79, 12.55, 8.93], [-1.23, 12.55, 8.93], [-2.51, 10.04, 9.72], [-5.02, 13.83, 10.62], [-5.02, 11.28, 10.62], [-2.51, 12.55, 11.5], [-1.26, 10.04, 12.39], [-3.77, 10.04, 12.39], [-5.04, 12.55, 13.28], [-2.52, 11.29, 14.1], [-7.54, 3.79, 14.1], [-5.15, 10.04, 15.04], [-3.77, 12.58, 15.79], [-1.33, 12.63, 15.79], [-2.47, 10.26, 16.84], [-4.95, 13.71, 17.49], [-4.98, 11.23, 17.41], [-1.51, 12.69, 19.48], [-7.53, 6.26, 7.35], [-7.53, 8.81, 7.35], [-5.02, 15.06, 7.67], [1.23, 2.51, 8.93], [-6.25, 7.53, 8.93], [-7.53, 5.02, 9.72], [0.0, 3.78, 10.62], [0.0, 1.24, 10.62], [-7.53, 7.53, 11.5], [-6.28, 5.02, 12.39], [-8.79, 5.02, 12.39], [0.01, 2.53, 13.3], [-7.52, 6.26, 14.16], [-7.54, 8.79, 14.16], [-9.99, 5.0, 15.08], [-8.75, 7.54, 15.89], [-6.26, 7.55, 15.88], [-7.47, 5.35, 17.32], [0.01, 3.58, 17.59], [-0.01, 1.19, 17.55], [-5.72, 7.56, 19.77], [2.51, 6.26, 7.35], [2.51, 8.81, 7.35], [0.0, 5.02, 7.67], [1.23, 7.53, 8.93], [-6.25, 12.55, 8.93], [-7.53, 10.04, 9.72], [0.0, 8.8, 10.62], [0.0, 6.26, 10.62], [2.51, 7.53, 11.5], [-6.28, 10.04, 12.39], [1.26, 5.02, 12.39], [-0.0, 7.5, 13.28], [2.47, 6.28, 14.16], [2.51, 8.8, 14.18], [0.03, 5.04, 15.18], [1.27, 7.54, 15.97], [3.68, 7.49, 15.94], [-7.5, 9.87, 17.53], [-0.03, 8.87, 17.73], [-0.02, 6.32, 17.57], [-5.43, 12.16, 19.81], [2.51, 11.28, 7.35], [-2.51, 3.79, 7.35], [0.0, 10.04, 7.67], [-3.79, 2.51, 8.93], [-1.23, 2.51, 8.93], [2.51, 10.04, 9.72], [-5.02, 3.78, 10.62], [0.0, 11.28, 10.62], [-2.51, 2.51, 11.5], [3.77, 10.04, 12.39], [1.26, 10.04, 12.39], [-0.0, 12.55, 13.27], [2.52, 11.27, 14.14], [-2.49, 3.78, 14.16], [0.06, 9.99, 15.05], [-3.79, 2.49, 15.77], [-1.26, 2.43, 15.84], [2.59, 9.98, 17.15], [-5.17, 3.78, 17.47], [-0.05, 11.4, 17.39], [-1.23, 1.98, 19.86], [-0.22, 3.71, 31.05], [-2.72, 4.94, 30.83], [-1.48, 1.22, 30.83], [-1.47, 7.47, 30.33], [0.25, 2.29, 28.77], [-0.7, 5.12, 28.77], [-1.48, 7.47, 27.71], [1.66, 4.33, 27.6], [-3.81, 8.23, 26.56], [-2.91, 5.47, 26.56], [-2.11, 3.14, 25.02], [-0.7, 5.63, 24.4], [0.48, 2.17, 24.11], [0.51, 8.16, 23.95], [0.09, 3.65, 21.8], [2.18, 7.41, 21.66], [0.18, 8.63, 20.41], [-0.72, 4.98, 19.57], [-3.79, 9.92, 19.37], [-0.63, 6.56, 21.87], [-6.49, 9.98, 31.05], [1.04, 6.2, 30.83], [-7.76, 7.5, 30.83], [2.3, 8.73, 30.33], [-6.03, 8.56, 28.77], [3.07, 6.37, 28.77], [2.29, 8.73, 27.71], [-4.62, 10.61, 27.6], [-0.05, 9.48, 26.56], [0.85, 6.72, 26.56], [1.83, 4.36, 24.91], [2.81, 6.84, 24.49], [-5.75, 8.14, 24.5], [4.67, 9.66, 24.16], [-4.96, 9.32, 22.06], [-5.21, 12.11, 22.78], [3.97, 9.45, 21.6], [-7.44, 9.9, 20.84], [1.08, 10.87, 19.46], [2.11, 7.53, 18.54], [-2.73, 11.24, 31.05], [-5.23, 12.47, 30.83], [-4.0, 8.75, 30.83], [-9.0, 4.96, 30.33], [-2.27, 9.82, 28.77], [-3.21, 12.65, 28.77], [-9.01, 4.96, 27.71], [-0.85, 11.87, 27.6], [-1.3, 0.7, 26.56], [-5.42, 13.0, 26.56], [-4.55, 10.53, 24.95], [-3.27, 13.04, 24.62], [-1.89, 9.33, 24.53], [-7.4, 5.49, 24.01], [-0.36, 10.5, 22.41], [-1.29, 13.18, 22.63], [-7.21, 5.3, 21.22], [-2.97, 11.09, 21.6], [-8.45, 7.55, 19.37], [-9.22, 4.8, 19.6], [-3.98, 2.45, 31.05], [-6.49, 3.69, 30.83], [-0.23, 10.01, 30.83], [-5.23, 6.22, 30.33], [1.5, 11.08, 28.77], [-4.46, 3.86, 28.77], [-5.24, 6.22, 27.71], [-2.11, 3.08, 27.6], [-7.58, 6.97, 26.56], [-6.68, 4.21, 26.56], [-0.69, 11.87, 24.97], [-4.62, 4.39, 24.54], [1.65, 10.56, 24.54], [-3.23, 6.89, 24.21], [-1.8, 1.74, 22.7], [-2.5, 4.51, 22.64], [-3.4, 6.92, 21.56], [-3.98, 2.75, 21.27], [-7.41, 7.82, 22.47], [-4.38, 4.95, 19.61]], "relaxed_positions_A": [[-2.51, 6.26, 7.35], [-2.51, 8.81, 7.35], [-5.02, 5.02, 7.67], [-3.79, 7.53, 8.93], [-1.23, 7.53, 8.93], [-2.51, 5.02, 9.72], [-5.02, 8.8, 10.62], [-5.02, 6.26, 10.62], [-2.51, 7.53, 11.5], [-1.26, 5.02, 12.39], [-3.77, 5.02, 12.39], [-5.01, 7.54, 13.28], [-2.46, 6.25, 14.18], [-2.51, 8.81, 14.17], [-5.07, 5.03, 15.05], [-3.68, 7.51, 15.86], [-1.29, 7.59, 15.98], [-2.51, 4.67, 17.01], [-4.89, 8.69, 17.46], [-4.85, 6.26, 17.49], [-2.33, 7.55, 18.81], [-2.51, 11.28, 7.35], [-7.53, 3.79, 7.35], [-5.02, 10.04, 7.67], [-3.79, 12.55, 8.93], [-1.23, 12.55, 8.93], [-2.51, 10.04, 9.72], [-5.02, 13.83, 10.62], [-5.02, 11.28, 10.62], [-2.51, 12.55, 11.5], [-1.26, 10.04, 12.39], [-3.77, 10.04, 12.39], [-5.03, 12.55, 13.28], [-2.52, 11.3, 14.14], [-7.55, 3.78, 14.13], [-5.17, 10.04, 15.08], [-3.8, 12.59, 15.85], [-1.34, 12.65, 15.85], [-2.5, 10.34, 16.95], [-5.06, 13.73, 17.54], [-5.09, 11.22, 17.45], [-1.38, 12.84, 19.59], [-7.53, 6.26, 7.35], [-7.53, 8.81, 7.35], [-5.02, 15.06, 7.67], [1.23, 2.51, 8.93], [-6.25, 7.53, 8.93], [-7.53, 5.02, 9.72], [0.0, 3.78, 10.62], [0.0, 1.24, 10.62], [-7.53, 7.53, 11.5], [-6.28, 5.02, 12.39], [-8.79, 5.02, 12.39], [0.01, 2.54, 13.31], [-7.54, 6.26, 14.16], [-7.54, 8.79, 14.16], [-10.02, 4.99, 15.09], [-8.75, 7.54, 15.91], [-6.27, 7.51, 15.88], [-7.51, 5.26, 17.25], [0.0, 3.62, 17.59], [0.01, 1.22, 17.57], [-5.73, 7.33, 19.82], [2.51, 6.26, 7.35], [2.51, 8.81, 7.35], [0.0, 5.02, 7.67], [1.23, 7.53, 8.93], [-6.25, 12.55, 8.93], [-7.53, 10.04, 9.72], [0.0, 8.8, 10.62], [0.0, 6.26, 10.62], [2.51, 7.53, 11.5], [-6.28, 10.04, 12.39], [1.26, 5.02, 12.39], [-0.01, 7.51, 13.29], [2.48, 6.3, 14.14], [2.51, 8.8, 14.17], [0.12, 5.06, 15.19], [1.24, 7.55, 15.95], [3.64, 7.5, 15.95], [-7.48, 9.76, 17.58], [0.0, 8.85, 17.76], [0.01, 6.31, 17.62], [-5.33, 12.21, 19.87], [2.51, 11.28, 7.35], [-2.51, 3.79, 7.35], [0.0, 10.04, 7.67], [-3.79, 2.51, 8.93], [-1.23, 2.51, 8.93], [2.51, 10.04, 9.72], [-5.02, 3.78, 10.62], [0.0, 11.28, 10.62], [-2.51, 2.51, 11.5], [3.77, 10.04, 12.39], [1.26, 10.04, 12.39], [-0.0, 12.54, 13.27], [2.52, 11.28, 14.15], [-2.48, 3.78, 14.14], [0.02, 10.0, 15.08], [-3.8, 2.5, 15.79], [-1.25, 2.43, 15.86], [2.54, 10.06, 17.15], [-5.07, 3.79, 17.5], [-0.04, 11.42, 17.42], [-1.24, 1.95, 19.89], [-0.19, 3.73, 31.09], [-2.7, 4.96, 30.87], [-1.46, 1.24, 30.87], [-1.44, 7.5, 30.37], [0.27, 2.31, 28.81], [-0.67, 5.14, 28.81], [-1.45, 7.5, 27.75], [1.68, 4.36, 27.64], [-3.79, 8.25, 26.6], [-2.89, 5.49, 26.6], [-2.19, 3.07, 25.06], [-0.63, 5.69, 24.38], [0.4, 2.2, 24.18], [0.53, 8.14, 23.95], [0.11, 3.71, 21.8], [2.24, 7.33, 21.65], [0.33, 8.57, 20.3], [-0.81, 4.95, 19.58], [-3.94, 9.8, 19.44], [-0.62, 6.6, 21.81], [-6.47, 10.01, 31.09], [1.07, 6.22, 30.87], [-7.74, 7.52, 30.87], [2.32, 8.75, 30.37], [-6.01, 8.59, 28.81], [3.1, 6.39, 28.81], [2.32, 8.75, 27.75], [-4.59, 10.63, 27.64], [-0.02, 9.51, 26.6], [0.88, 6.74, 26.6], [1.79, 4.37, 24.92], [2.86, 6.84, 24.49], [-5.79, 8.2, 24.56], [4.64, 9.62, 24.21], [-4.93, 9.27, 22.12], [-5.14, 12.06, 22.78], [3.96, 9.43, 21.69], [-7.37, 9.82, 20.85], [0.96, 10.95, 19.58], [2.28, 7.49, 18.39], [-2.7, 11.26, 31.09], [-5.21, 12.5, 30.87], [-3.97, 8.78, 30.87], [-8.97, 4.99, 30.37], [-2.24, 9.84, 28.81], [-3.18, 12.67, 28.81], [-8.98, 4.99, 27.75], [-0.83, 11.89, 27.64], [-1.27, 0.72, 26.6], [-5.4, 13.02, 26.6], [-4.52, 10.55, 25.0], [-3.25, 13.01, 24.67], [-1.87, 9.34, 24.54], [-7.51, 5.48, 24.08], [-0.34, 10.45, 22.37], [-1.29, 13.19, 22.7], [-7.32, 5.25, 21.36], [-2.91, 11.05, 21.53], [-8.5, 7.6, 19.44], [-9.25, 4.86, 19.63], [-3.96, 2.47, 31.09], [-6.46, 3.71, 30.87], [-0.2, 10.03, 30.87], [-5.21, 6.24, 30.37], [1.53, 11.1, 28.81], [-4.44, 3.88, 28.81], [-5.22, 6.24, 27.75], [-2.08, 3.1, 27.64], [-7.55, 7.0, 26.6], [-6.65, 4.23, 26.6], [-0.7, 11.86, 25.03], [-4.59, 4.37, 24.65], [1.61, 10.54, 24.52], [-3.29, 6.89, 24.26], [-1.8, 1.78, 22.69], [-2.43, 4.57, 22.7], [-3.38, 6.95, 21.64], [-3.97, 2.85, 21.37], [-7.42, 7.76, 22.49], [-3.94, 4.94, 19.51]], "largest_force_eV_per_A": 0.069}, "notes_on_the_results": {"warnings": ["The joined cell has rearranged, moving an atom of Y in YNi₂ by 2.6 Å and an atom of Pd in Pd₃Te₂ by 2.8 Å, and another search could end elsewhere.", "The crystals have begun to react or mix, and the values include that. These atoms have lost at least half of their shortest bonds to their own crystal, and are bonded to the other: 2 Y of YNi₂ (from Ni to Pd) and 2 Pd of Pd₃Te₂ (from Te to Ni).", "Alone, the slab of YNi₂ has rearranged, moving an atom of Y by 3.6 Å. Its bare levels are that slab's, and the work is measured against it.", "Alone, the slab of Pd₃Te₂ has rearranged, moving an atom of Pd by 2.9 Å, much as in the joined cell. Its bare levels are that slab's, and the work is measured against it.", "In the joined cell, through much of the slab of Pd₃Te₂, some distances between neighbours have changed by about 0.4 Å beyond any strain, so it may no longer have the structure that is named."]}, "run_times": ["structure search with the learned potential PET-MAD and D3 (185 atoms): 658 s on 16 vCPUs (AMD EPYC).", "r²SCAN+rVV10 relaxation of a slab in our DFT code, 7 runs (80 to 185 atoms): 65 to 1,238 s each on 16 vCPUs (AMD EPYC, Intel Xeon).", "r²SCAN+rVV10 single point of a slab in our DFT code, 3 runs (185 atoms): 434 to 1,498 s each on 60 vCPUs (AMD EPYC, Intel Xeon).", "r²SCAN+rVV10 single point of a slab in our DFT code, 4 runs (80 to 105 atoms): 225 to 411 s each on 16 vCPUs (AMD EPYC, Intel Xeon)."]}